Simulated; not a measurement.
{"material": "amorphous SiO₂/largely crystalline HfO₂ with an oxide layer of 75% Pb and 25% Sr", "family": "dipole layers between amorphous silica and largely crystalline hafnia", "design": {"dopant": "Pb", "codopant": "Sr", "share": 25}, "added_cations_1e14_per_cm2": {"Pb": 5.44, "Sr": 1.81}, "method": "Learned potentials made this structure. NEP89 quenched the two films, and PET-MAD relaxed them, and then, with every mass set to 25 u, melted the middle of the stack at 5000 K, held it at 3200 K for 4.5 ps, cooled it to 1400 K in 9 ps and then to 100 K, and relaxed it. r²SCAN at 500 eV (PAW, Γ point, dipole correction) then relaxed it for up to 12 steps, towards 0.12 eV/Å. Atoms tagged 0 stayed where the potentials put them, and those tagged 2 moved as one body. The undoped stacks' and crystalline oxides' values were calculated beforehand in the DFT code, with the same PAW files. A threshold shift is the vacuum step of a blank, which is the same stack with a layer of HfO₂, less this stack's.", "check_against_measurements": "This method missed its check: for six elements, differences between mean shifts were 0.32 V off, where 0.25 was allowed and predicting no change gives 0.44. That supports a large change's direction, and not its size. The other quantities are unchecked. No measured shift was compared for Pb. Measured with Sr alone, in other stacks: the most negative of five caps of unknown dose (Kirsch et al., Applied Physics Letters, 2008), whose shifts were 0.25 to 0.6 V in size (Sivasubramani et al., VLSI Symposium 2007).", "limits": "There is no silicon channel, gate metal or fixed charge, and the layer was put at the interface by hand. The potentials have no explicit long-range electrostatics. PET-MAD's energies favour large dipoles more than r²SCAN's do, so it probably exaggerates differences between layers. The slab's free faces can set its gap. The melt's height is fixed by an assumed volume for each oxide, which the added thickness mostly repeats.", "note": "This is one small glass. Its step scatters from glass to glass by 0.6 to 1.2 V, depending on the layer, so only the mean of many is a prediction. A state's shares are as the DFT code divides it among the atoms, and another division would give other shares.", "zero_of_the_shifts": "The blank only adds HfO₂ to HfO₂, which should shift nothing, yet its vacuum step lies 0.26 ± 0.05 V from that of the stack with no layer, for an unknown cause. So the zero of these shifts is unsure by about that much, and those from the blank were mostly more negative than the measured ones.", "threshold_shift_of_all_cells_V": {"mean": -1.01, "standard_error": 0.082, "cells": 128, "mean_from_the_stack_with_no_layer": -0.745}, "r2SCAN": {"vacuum_step_hafnia_less_silica_eV": -1.675, "slab_gap_eV": 3.834, "highest_filled_state_shares": {"O": 0.78, "Si": 0.03, "Hf": 0.01, "Pb": 0.18, "Sr": 0.0}, "lowest_empty_state_shares": {"O": 0.38, "Si": 0.02, "Hf": 0.03, "Pb": 0.56, "Sr": 0.02}, "threshold_shift_V": 0.573, "largest_force_left_eV_per_angstrom": 0.783, "dopants": {"Pb": {"effective_coordination_number": 3.71, "oxygen_bond_angstrom": 2.387, "share_of_its_oxygens_on_Si": 0.45, "share_of_its_oxygens_on_Hf": 0.7}, "Sr": {"effective_coordination_number": 4.37, "oxygen_bond_angstrom": 2.53, "share_of_its_oxygens_on_Si": 0.56, "share_of_its_oxygens_on_Hf": 0.44}}, "Si_O_Si_bridges": 41, "oxygens_on_one_Si": 14, "O_O_bonds": 0}, "structure_from_the_learned_potentials": {"cell_angstrom": [10.5, 10.5, 29.0], "elements": "O Si O Si O O Si Si O Si O Si O O O O Si O O O O Si Si O O O Si O O O O O Si O O O O Si O O O O Si O O Si Si Si O O O Si O O Si O O O O O O Si Si O O O O O Si Si Si Si O O O O O Hf O Hf O Hf O O O O Hf O O O Hf O O O Hf Hf O O O O O Hf O O O Hf O O O O O Hf Hf Hf Hf Hf Hf O O Hf O O O O Hf Hf O Hf O O Hf O Hf O O O O Hf Hf Hf O O O O Pb Pb Pb O O Pb O O Sr O Pb O Sr O O Pb", "tags": "1100011110000011101010000110011010101000100101000000110010011111111111001212111211112212122112111112212212221221121221222122121222221111221212111111111111111111", "positions_angstrom": [[4.096, 9.658, 10.156], [6.773, 2.867, 13.583], [5.775, 4.204, 5.279], [0.482, 7.724, 5.923], [7.397, 4.171, 7.289], [2.737, 3.589, 9.646], [6.872, 2.077, 10.886], [5.536, 9.916, 10.884], [7.892, 3.774, 14.309], [7.151, 4.893, 5.842], [1.87, 5.605, 8.158], [2.647, 4.184, 8.168], [4.549, 8.046, 6.18], [10.038, 4.964, 7.154], [6.953, 2.601, 9.369], [6.378, 5.317, 10.377], [6.425, 6.674, 9.482], [0.224, 9.252, 5.378], [7.777, 7.53, 9.213], [6.677, 8.81, 7.293], [5.583, 1.089, 11.065], [1.114, 0.074, 5.831], [10.056, 5.0, 5.523], [2.691, 8.866, 8.084], [0.391, 0.531, 7.199], [4.104, 5.739, 12.023], [2.679, 6.452, 11.674], [0.072, 7.45, 7.498], [1.223, 1.496, 5.05], [10.23, 5.881, 9.698], [8.337, 1.431, 11.274], [8.544, 4.627, 5.018], [2.756, 8.773, 9.724], [0.797, 4.043, 5.042], [3.927, 7.812, 15.108], [3.434, 2.932, 5.334], [6.778, 9.871, 9.79], [5.918, 7.465, 6.812], [4.088, 4.281, 7.433], [10.306, 6.548, 5.04], [5.682, 9.423, 12.414], [8.363, 1.619, 7.384], [0.286, 5.98, 8.179], [10.123, 3.499, 10.808], [2.669, 10.062, 5.884], [5.63, 6.146, 11.629], [9.507, 0.617, 8.007], [7.537, 9.067, 8.639], [5.611, 6.534, 8.104], [2.092, 7.518, 5.871], [8.942, 9.605, 8.111], [4.738, 3.371, 6.237], [6.723, 3.242, 11.988], [10.06, 1.303, 9.381], [7.131, 2.637, 7.774], [1.788, 3.089, 7.296], [9.404, 5.508, 12.286], [5.706, 2.26, 7.007], [6.842, 6.506, 5.875], [5.52, 3.5, 16.745], [0.492, 1.236, 11.808], [9.852, 1.902, 10.907], [4.516, 3.5, 15.465], [3.846, 4.997, 15.399], [2.846, 7.243, 10.28], [5.596, 7.511, 10.652], [6.808, 1.293, 13.897], [1.489, 9.454, 10.393], [2.428, 7.92, 14.516], [10.404, 5.075, 11.113], [1.808, 2.898, 5.658], [3.081, 8.616, 6.518], [1.942, 0.665, 20.273], [1.931, 9.064, 23.978], [1.848, 5.777, 20.17], [5.431, 9.062, 23.973], [3.348, 3.102, 18.805], [7.322, 6.297, 19.774], [7.365, 10.49, 18.247], [3.682, 2.665, 23.54], [5.417, 5.549, 20.272], [3.774, 1.332, 19.78], [5.393, 0.072, 20.277], [8.51, 7.767, 19.284], [3.684, 4.134, 22.149], [7.183, 4.133, 22.158], [5.133, 4.195, 18.664], [1.94, 6.621, 23.922], [6.677, 6.678, 15.383], [0.181, 4.137, 22.161], [7.181, 2.66, 23.544], [5.682, 2.553, 19.666], [3.765, 5.624, 17.98], [8.931, 6.62, 23.929], [10.204, 7.063, 16.049], [0.03, 1.69, 19.836], [0.513, 8.556, 19.319], [3.863, 0.281, 18.031], [0.394, 6.082, 17.907], [1.935, 3.813, 23.969], [7.185, 1.408, 21.958], [5.565, 9.815, 17.639], [3.69, 6.662, 21.963], [0.174, 1.411, 21.963], [8.663, 2.521, 19.397], [5.434, 5.252, 22.446], [0.179, 9.383, 22.164], [7.184, 6.661, 21.967], [6.606, 6.311, 12.861], [3.68, 9.382, 22.157], [8.929, 3.812, 23.977], [4.948, 6.592, 16.249], [1.833, 4.5, 18.27], [3.683, 7.914, 23.55], [9.414, 9.51, 18.533], [0.181, 7.916, 23.557], [8.931, 5.253, 22.453], [9.374, 7.488, 14.213], [5.432, 1.369, 23.91], [7.181, 7.913, 23.554], [3.68, 1.408, 21.958], [8.988, 0.112, 20.359], [7.183, 9.38, 22.159], [5.433, 6.618, 23.923], [8.244, 5.791, 13.907], [0.18, 2.665, 23.548], [9.465, 8.748, 16.725], [5.432, 10.496, 22.44], [0.183, 6.663, 21.972], [8.929, 9.064, 23.982], [1.93, 10.5, 22.446], [5.429, 3.81, 23.97], [0.039, 6.734, 19.79], [1.777, 9.383, 14.674], [5.394, 7.865, 17.836], [8.965, 5.407, 20.344], [1.93, 1.373, 23.914], [8.93, 0.0, 22.447], [7.251, 1.272, 19.865], [1.934, 5.253, 22.447], [0.035, 0.662, 18.12], [8.927, 1.37, 23.92], [0.776, 3.412, 19.46], [1.2, 3.588, 16.652], [4.682, 0.558, 13.828], [8.309, 3.671, 16.88], [3.544, 7.324, 19.747], [1.534, 6.767, 15.275], [5.634, 9.971, 15.727], [1.718, 4.232, 14.656], [9.204, 5.403, 15.76], [6.963, 5.144, 18.191], [1.916, 0.802, 16.547], [1.442, 5.402, 11.64], [7.145, 8.897, 14.314], [2.35, 7.544, 12.884], [0.465, 9.382, 12.499], [5.303, 3.378, 14.061], [3.348, 2.395, 15.406], [2.205, 1.428, 9.897]]}, "structure_after_r2SCAN": {"cell_angstrom": [10.5, 10.5, 29.0], "elements": "O Si O Si O O Si Si O Si O Si O O O O Si O O O O Si Si O O O Si O O O O O Si O O O O Si O O O O Si O O Si Si Si O O O Si O O Si O O O O O O Si Si O O O O O Si Si Si Si O O O O O Hf O Hf O Hf O O O O Hf O O O Hf O O O Hf Hf O O O O O Hf O O O Hf O O O O O Hf Hf Hf Hf Hf Hf O O Hf O O O O Hf Hf O Hf O O Hf O Hf O O O O Hf Hf Hf O O O O Pb Pb Pb O O Pb O O Sr O Pb O Sr O O Pb", "tags": "1100011110000011101010000110011010101000100101000000110010011111111111001212111211112212122112111112212212221221121221222122121222221111221212111111111111111111", "positions_angstrom": [[4.205, 9.752, 10.084], [6.657, 3.067, 13.585], [5.775, 4.204, 5.279], [0.482, 7.724, 5.923], [7.397, 4.171, 7.289], [2.726, 3.578, 9.656], [6.873, 2.206, 10.898], [5.598, 10.039, 10.874], [7.695, 4.086, 14.3], [7.151, 4.893, 5.842], [1.87, 5.605, 8.158], [2.647, 4.184, 8.168], [4.549, 8.046, 6.18], [10.038, 4.964, 7.154], [6.983, 2.679, 9.372], [6.237, 5.325, 10.376], [6.36, 6.694, 9.508], [0.224, 9.252, 5.378], [7.726, 7.545, 9.272], [6.677, 8.81, 7.293], [5.59, 1.207, 11.024], [1.114, 0.074, 5.831], [10.056, 5.0, 5.523], [2.691, 8.866, 8.084], [0.391, 0.531, 7.199], [3.884, 5.814, 11.912], [2.512, 6.624, 11.657], [0.072, 7.45, 7.498], [1.223, 1.496, 5.05], [10.143, 5.944, 9.653], [8.308, 1.571, 11.355], [8.544, 4.627, 5.018], [2.783, 9.026, 9.693], [0.797, 4.043, 5.042], [3.718, 8.072, 15.183], [3.434, 2.932, 5.334], [6.848, 9.924, 9.806], [5.918, 7.465, 6.812], [4.088, 4.281, 7.433], [10.306, 6.548, 5.04], [5.745, 9.579, 12.408], [8.363, 1.619, 7.384], [0.286, 5.98, 8.179], [10.1, 3.574, 10.762], [2.669, 10.062, 5.884], [5.444, 6.149, 11.591], [9.507, 0.617, 8.007], [7.537, 9.067, 8.639], [5.611, 6.534, 8.104], [2.092, 7.518, 5.871], [8.942, 9.605, 8.111], [4.738, 3.371, 6.237], [6.626, 3.368, 11.988], [9.956, 1.261, 9.43], [7.131, 2.637, 7.774], [1.788, 3.089, 7.296], [9.2, 5.612, 12.163], [5.706, 2.26, 7.007], [6.842, 6.506, 5.875], [5.342, 3.313, 16.8], [0.393, 1.386, 11.934], [9.825, 1.971, 10.887], [4.446, 3.655, 15.486], [4.178, 5.283, 15.551], [2.589, 7.52, 10.328], [5.498, 7.532, 10.657], [6.795, 1.507, 13.954], [1.666, 9.978, 10.346], [2.262, 8.079, 14.53], [10.27, 5.157, 11.065], [1.808, 2.898, 5.658], [3.081, 8.616, 6.518], [1.406, 1.129, 19.928], [1.385, 9.553, 23.623], [1.263, 6.23, 19.899], [4.885, 9.551, 23.619], [2.82, 3.476, 18.418], [6.659, 6.898, 19.324], [6.938, 11.01, 17.957], [3.136, 3.153, 23.185], [4.966, 5.903, 19.959], [3.256, 1.763, 19.428], [4.919, 0.482, 19.86], [8.033, 8.314, 19.009], [3.138, 4.623, 21.794], [6.637, 4.622, 21.804], [4.6, 4.57, 18.365], [1.394, 7.11, 23.568], [6.7, 7.358, 15.134], [-0.365, 4.626, 21.807], [6.635, 3.149, 23.19], [5.078, 3.035, 19.559], [3.194, 6.04, 17.885], [8.385, 7.109, 23.575], [10.023, 7.506, 15.771], [-0.465, 2.157, 19.514], [0.027, 9.032, 18.99], [3.385, 0.637, 17.726], [-0.065, 6.556, 17.649], [1.389, 4.301, 23.615], [6.639, 1.896, 21.604], [5.161, 10.194, 17.615], [3.144, 7.151, 21.609], [-0.372, 1.9, 21.609], [8.15, 3.06, 19.111], [4.888, 5.74, 22.092], [-0.367, 9.871, 21.81], [6.638, 7.149, 21.613], [6.309, 6.222, 12.896], [3.134, 9.871, 21.803], [8.383, 4.3, 23.623], [5.126, 7.013, 16.166], [1.337, 4.976, 17.981], [3.137, 8.402, 23.196], [8.952, 9.989, 18.221], [-0.365, 8.404, 23.203], [8.385, 5.741, 22.099], [9.295, 7.808, 13.876], [4.886, 1.857, 23.555], [6.635, 8.401, 23.199], [3.134, 1.896, 21.604], [8.476, 0.628, 20.016], [6.637, 9.868, 21.805], [4.887, 7.107, 23.569], [8.058, 6.108, 13.733], [-0.366, 3.153, 23.193], [9.095, 9.181, 16.391], [4.886, 10.985, 22.086], [-0.363, 7.152, 21.618], [8.383, 9.552, 23.627], [1.384, 10.988, 22.092], [4.883, 4.299, 23.616], [-0.566, 7.221, 19.486], [1.413, 9.449, 14.671], [5.316, 8.213, 17.98], [8.324, 5.939, 19.928], [1.384, 1.861, 23.56], [8.384, 0.488, 22.093], [6.737, 1.828, 19.532], [1.388, 5.742, 22.093], [-0.472, 1.171, 17.768], [8.381, 1.858, 23.566], [0.243, 3.883, 19.133], [0.723, 4.049, 16.343], [4.694, 0.565, 13.807], [8.176, 4.077, 16.706], [2.887, 7.776, 19.372], [1.387, 6.876, 15.233], [5.476, 10.093, 15.703], [1.716, 4.536, 14.48], [8.932, 5.905, 15.584], [6.233, 5.765, 17.625], [1.493, 1.202, 16.269], [1.267, 5.585, 11.633], [7.509, 9.558, 14.495], [2.259, 7.696, 12.9], [0.326, 9.47, 12.326], [5.134, 3.407, 14.046], [3.038, 2.849, 15.348], [2.598, 1.701, 10.842]]}, "run_times": ["melt and quench of 2 cells with the learned potential PET-MAD, 64 runs (160 atoms): 2,044 to 4,398 s each on 4 vCPUs (AMD EPYC, Intel Xeon).", "r²SCAN relaxation, 128 runs (160 atoms): 132 to 1,260 s each on 16 vCPUs (AMD EPYC, Intel Xeon).", "HSE06 single point, 4 runs (160 atoms): 402 to 963 s each on 16 vCPUs (AMD EPYC, Intel Xeon)."]}